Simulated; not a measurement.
{"formula": "La2MgO4", "space_group": "Cmce", "property": "large polarons", "method": {"name": "r²SCAN, by Fröhlich's model and Feynman's solution of it, from the band masses, the Born charges and the vibrations at Γ", "program": "dft", "known_error": "In our tests on six simple semiconductors and halides, the electrons' coupling lay within 20% of the value that follows from measurements in five (listed by Devreese, arXiv:cond-mat/0004497) and was half of it in CuCl (whose measured phonon we took from memory), and holes, edges of d or f bands and compounds of Pb, Bi or Po weren't tested."}, "notes": ["Masses are in electron masses, at the polar phonons' energy from each band edge, and α is the Fröhlich coupling. The model leaves out short-range forces, which can trap a carrier whatever its α.", "Here k is in the reciprocal vectors of the cell that is given.", "The remaining notes are on the crystal's structure and ground state.", "The gap in r²SCAN is typically 20 to 30% too narrow, by our tests."], "structure": {"cell": {"a": 5.51, "b": 12.469, "c": 5.601}, "sites": [["La", "8f", 0, 0.1375, 0.4891], ["Mg", "4a", 0, 0, 0], ["O", "8e", 0.25, 0.4861, 0.25], ["O", "8f", 0, 0.1776, 0.0559]], "relaxed_in": "r²SCAN", "starting_structure": "a calculated one from the Alexandria database"}, "values": {"electron_frohlich_coupling": 3.09, "electron_polaron_binding_meV": 194, "electron_polaron_mass_m_e": 2.1, "hole_frohlich_coupling": 4.81, "hole_polaron_binding_meV": 313, "hole_polaron_mass_m_e": null, "mean_longitudinal_polar_phonon_meV": 59}, "ground_state": {"method": "r²SCAN", "program": "dft", "energy_above_hull_meV_per_atom": 35, "magnetic_order": "none"}, "notes_on_the_results": {"notes": ["ε∞ is 4.45 and ε₀ is 34.9, and 1/ε∞ − 1/ε₀, as a mean over directions, is 0.195. The longitudinal polar modes that screen most lie between 40 and 86 meV.", "Electrons, at the zone-boundary point k = (0, 1, 0): the conductivity mass is 1.0, and α uses ⟨√m⟩² = 1.1. Summed over the polar modes, α is 3.09, and with a mean phonon of 60 meV the length √(ħ/2mω) is 7.7 Å. The polaron is bound by 194 meV, and its mass is 2.1. By direction and band, the masses run from about 0.69 to 2.1 or more, so one mass stands for them only roughly.", "Holes, at the zone-boundary point k = (0, 1, 0): the conductivity mass is 2.3, and α uses ⟨√m⟩² = 2.7. Summed over the polar modes, α is 4.81, and with a mean phonon of 61 meV the length √(ħ/2mω) is 4.8 Å. The polaron is bound by 313 meV, and its mass is 14. With the band's anisotropy, the coupling adds to the polaron's mass, to first order, as α = 6.99 would in a round band. By direction and band, the masses run from about 0.80 to 16 or more, so one mass stands for them only roughly. The polaron's mass counts as no value, since at so strong a coupling it rises steeply with any error in α, and the carrier may trap itself. Another valley at a point near k = (0.34, 0, 0), 0.06 eV further from the gap, is left out.", "Each band within 0.12 eV of an edge is calculated out to 0.4 Å⁻¹ from it, and interpolated smoothly between the calculated directions. The conductivity mass is from the carriers' mean squared speed in those bands, by Boltzmann's weights. Their kT is set to two fifths of the phonons' energy, so that a parabolic band's current would be carried at that energy.", "For the coupling and the range of masses, a band is taken as a parabola in each direction, which understates α and the polaron's mass where it flattens further out. Where it doesn't reach the phonons' energy, the parabola is fitted where it comes nearest to that, and is rough. In the coupling, a split-off band counts by its Boltzmann factor at 300 K, or is left out if it's over 0.04 eV away and flat in some direction. A polaron's mass is the conductivity mass times the factor that Feynman's whole solution gives for the ellipsoid that best fits its band."]}, "run_times": {"this_property": ["r²SCAN DFPT Γ-point phonons, permittivity and Born charges with their ground state (14 atoms, 48 k-points, further k-points of its own for the field's response): 29 s on 16 vCPUs (AMD EPYC).", "r²SCAN DFPT Γ-point phonons with their ground state (14 atoms, 200 k-points): 53 s on 16 vCPUs (AMD EPYC).", "r²SCAN single point with band energies, 4 runs (14 atoms, 48 k-points): from 9 s (bands at 7 k-points) to 17 s (bands at 56 k-points) on 4 vCPUs (AMD EPYC), summing to 46 s.", "Together these used 25 vCPU-minutes."]}}